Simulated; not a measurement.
{"formula": "GeSi2As3", "space_group": "C2/m", "property": "point defect", "of": {"defect": "O on As's site", "site": ["As", "4i", 0.3344, 0, 0.3269]}, "method": {"name": "r²SCAN+rVV10 supercell at one k-point, searched from several starting structures in PBEsol, corrected for its size, and set against HSE06's band edges", "program": "VASP 6.6.1, with our DFT code for the band edges and the permittivity, and pydefect 0.10.1 for the correction"}, "notes": ["Charges from +1 to −1 were calculated, in a supercell of 48 atoms whose images lie 9.8 Å apart. There, at one mean-value k-point, away from Γ, VASP relaxed 13 defect structures with PBEsol, and then, with r²SCAN+rVV10, the best at each charge that the defect held. A relaxation stops, often at its first step in the second functional, once it is predicted to gain under 4 meV more in the first or 8 meV in the second, and that gain is counted. One that runs out of steps may have up to 50 meV left. The size correction (after Kumagai and Oba) uses a static permittivity of 8.8 to 12.5 by axis. Of three sites it is on the one that is lowest at a charge of +1, by 0.20 and 0.28 eV in PBEsol. Its other charges were started only there, and on another site its levels may differ.", "O₂ is taken as no richer than at 1000 K and 1 bar, and all else is at 0 K.", "Only the nearest neighbours are listed, so longer bonds may be left out."], "caution": "The crystal's structure or ground state is in some doubt; see the notes after the results.", "values": {"host_band_gap_eV": 1.25, "stable_charges": [1, -1], "transition_levels": [{"charges": "+1/-1", "above_valence_band_eV": 0.23, "below_conduction_band_eV": 1.02}], "formation_energy_with_fermi_level_at_valence_band_top_eV": {"+1": 2.68, "-1": 3.13}, "formation_energy_with_fermi_level_in_mid_gap_eV": 2.51, "growth_for_these_energies": {"favours_the_defect": "most", "chemical_potentials_from_elements_at_0_K_eV": {"O": -4.53, "As": -0.12}, "in_equilibrium_with": ["elemental Ge", "solid SiAs (structure by analogy)", "solid SiO₂ from the Materials Project"]}}, "structure": {"cell": {"a": 16.132, "b": 3.707, "c": 9.63, "beta": 105.05}, "sites": [["Ge", "4i", 0.0682, 0, 0.0923], ["Si", "4i", 0.262, 0, 0.7066], ["Si", "4i", 0.3683, 0, 0.582], ["As", "4i", 0.0388, 0, 0.3325], ["As", "4i", 0.3344, 0, 0.3269], ["As", "4i", 0.3426, 0, 0.9507]], "relaxed_in": "r²SCAN+rVV10", "starting_structure": "a calculated one from the Open Quantum Materials Database"}, "ground_state": {"method": "r²SCAN+rVV10", "program": "our DFT code", "energy_above_hull_meV_per_atom": 0, "magnetic_order": "none"}, "notes_on_the_results": {"notes": ["Aligned by the mean electrostatic potential, HSE06's valence-band top lies 0.15 eV below r²SCAN+rVV10's, and its conduction-band bottom 0.21 eV above r²SCAN+rVV10's, whose gap is 0.90 eV with the supercell's settings. Unless it is said below, a deep level stays put while those edges move, so its depth changes by that edge's shift.", "The level (+1/−1) takes more than one electron at once (negative U), and there the charge 0 lies 0.17 eV higher by a hydrogen-like estimate.", "At a charge of +1, it has 3 Si at 1.84 to 1.92 Å, where As had 3 Si at 2.38 Å, and lies 1.0 Å off the site. At a charge of −1, it has 2 Si at 1.65 to 1.70 Å, where As had 3 Si at 2.38 Å (of which 1 Si is now 2.89 Å away), and lies 1.0 Å off the site, and one Si atom has moved 0.8 Å towards the defect's site.", "The remaining notes are on the crystal's structure and ground state.", "At its size, the gap in r²SCAN+rVV10 is typically 20 to 40% too narrow, by our tests, and can be under half the real one."], "on_the_method": {"known_error": "Twenty donors' levels were 0.15 eV from measured ones on average, but the seven deeper than 0.1 eV were 0.4 off and the worst 1.4; formation energies were 0.5 eV off for Schottky and Frenkel pairs, nearly all in halides, and a like calculation of neutral oxygen vacancies was 0.8 eV off."}}, "run_times": {"this_property": ["Our DFT code, r²SCAN single point, 2 runs (12 atoms): 7 s (36 k-points) and 13 s (144 k-points) on 4 vCPUs (AMD EPYC).", "Our DFT code, r²SCAN single point with band energies (12 atoms, 36 k-points, bands at 90 k-points): 5 s on 16 vCPUs (AMD EPYC).", "Our DFT code, r²SCAN single point with band energies, 2 runs (12 atoms, 36 k-points): 13 s (bands at 32 k-points) and 16 s (bands at 45 k-points) on 4 vCPUs (AMD EPYC).", "Our DFT code, HSE06 single point with band energies (12 atoms, 60 k-points, bands at 4 k-points): 2.5 min on 16 vCPUs (AMD EPYC).", "Our DFT code, r²SCAN single point with band energies (12 atoms, 81 k-points, bands at 4 k-points): 12 s on 4 vCPUs (AMD EPYC).", "Our DFT code, r²SCAN DFPT Γ-point phonons, permittivity and Born charges with their ground state (12 atoms, 96 k-points, further k-points of its own for the field's response): 1.9 min on 16 vCPUs (AMD EPYC).", "pydefect, finite-size charge corrections, 12 runs: 2 to 3 s each on 4 vCPUs (Intel Xeon), summing to 29 s.", "Its runs, timed or not, include those on the perfect crystal, and any on an element, but not those behind its hull of competing phases."]}}